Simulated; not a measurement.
{"material": "amorphous Ge₄₉Se₅₁", "nominal_atomic_percent": {"Ge": 49.0, "Se": 51.0}, "how_its_cells_were_made": "A learned potential (a NEP) cooled 6 melts of about 100 atoms (starting temperature 1200 K) at 0.7 K/ps, under 0.3 GPa, and another, PET-MAD, annealed them. VASP, in r²SCAN+rVV10 without spin, then relaxed each glass's atoms and volume at 0 K. The melts were cooled under a load, which was chosen to bring six trial glasses near their measured densities. So fast a quench leaves more disorder than a real glass has, and the composition may really crystallise or unmix.", "cell": "Number 1 of 6. One cell's values scatter about the glass's.", "atoms_in_the_cell": {"Ge": 49, "Se": 51}, "structure": {"method": "A learned potential's quench, last relaxed in r²SCAN+rVV10 by our DFT code.", "cubic_cell_side_angstrom": 13.803, "positions_angstrom": {"Ge": [[10.06, 10.58, 7.83], [3.55, 6.09, 12.97], [0.21, 1.67, 0.6], [7.41, 2.73, 10.05], [1.66, 9.71, 10.51], [1.09, 11.37, 3.18], [12.82, 0.92, 12.42], [8.85, 7.86, 11.47], [11.99, 12.97, 8.29], [7.37, 5.86, 11.63], [10.5, 7.07, 7.02], [6.97, 4.89, 5.88], [11.31, 4.78, 12.65], [0.45, 7.12, 8.01], [6.04, 8.48, 0.34], [8.52, 5.71, 4.12], [9.1, 13.04, 2.3], [12.77, 10.73, 1.95], [6.5, 12.46, 9.12], [3.56, 0.91, 9.52], [11.5, 10.18, 11.46], [11.52, 12.89, 1.64], [13.11, 9.69, 13.41], [3.24, 10.21, 2.33], [0.05, 1.87, 9.58], [12.01, 3.24, 6.33], [11.14, 4.28, 2.41], [0.73, 4.03, 5.96], [0.07, 4.94, 2.86], [13.01, 0.8, 2.68], [5.63, 7.84, 4.18], [7.0, 10.75, 11.71], [3.16, 11.4, 9.44], [13.1, 7.31, 0.27], [4.01, 12.76, 6.42], [12.73, 9.8, 5.62], [0.94, 4.05, 0.67], [5.91, 12.79, 2.18], [3.88, 4.56, 10.88], [6.78, 12.39, 4.5], [1.7, 3.76, 9.4], [5.45, 8.34, 9.49], [9.59, 0.24, 8.19], [6.48, 2.36, 2.56], [12.26, 8.68, 7.9], [8.14, 3.94, 7.92], [3.04, 7.83, 1.28], [3.82, 0.22, 0.15], [3.59, 5.06, 5.17]], "Se": [[1.99, 12.85, 7.99], [8.63, 11.1, 3.52], [0.67, 0.02, 10.93], [2.69, 3.24, 7.26], [13.23, 1.16, 7.33], [5.46, 0.58, 7.85], [4.32, 0.78, 2.62], [8.46, 0.6, 10.32], [5.67, 6.88, 6.41], [5.21, 2.46, 11.07], [11.48, 11.92, 6.05], [9.07, 8.87, 6.37], [4.82, 10.72, 7.8], [1.24, 10.12, 5.23], [0.75, 7.32, 2.24], [6.09, 5.98, 13.66], [8.49, 3.8, 11.94], [11.83, 2.39, 10.78], [7.8, 7.83, 3.25], [11.14, 7.7, 10.97], [0.21, 5.51, 12.64], [11.25, 13.04, 13.06], [8.09, 0.79, 3.88], [0.7, 13.51, 4.19], [7.89, 9.23, 9.75], [11.53, 2.07, 4.09], [5.62, 3.18, 4.89], [9.28, 2.18, 6.79], [4.19, 12.8, 11.04], [1.94, 3.55, 3.84], [5.91, 5.77, 9.72], [7.57, 13.38, 0.46], [4.55, 11.46, 0.64], [3.29, 3.91, 0.35], [4.97, 9.16, 11.87], [11.71, 9.24, 3.49], [9.65, 5.55, 8.78], [1.68, 9.82, 12.91], [8.6, 4.27, 2.3], [10.94, 6.56, 0.85], [4.77, 10.06, 4.24], [1.21, 6.48, 5.83], [10.76, 5.85, 4.94], [8.41, 9.2, 13.44], [11.19, 2.88, 0.41], [4.27, 6.36, 2.91], [2.28, 7.59, 9.56], [13.35, 10.51, 9.8], [1.5, 13.39, 0.45], [13.48, 5.08, 8.95], [8.18, 12.27, 7.19]]}}, "density": {"method": "The volume that VASP's r²SCAN+rVV10 gave after the learned potential's quench.", "known_error": "It was about 4% under the measured density in 32 chalcogenide glasses and films.", "g_per_cm3": 4.79}, "thermal_conductivity": {"method": "Calculated by the harmonic theory of Allen and Feldman, in r²SCAN+rVV10 without spin, by our plane-wave PAW DFT code. That relaxed the cell's atoms again at its volume, to 0.003 eV/Å, and found its force constants by perturbation theory, at 300 eV and Γ. They were interpolated to 4×4×4 wavevectors, with the long-ranged forces of the Born charges. A mode's diffusivity sums its couplings to the others by the heat flux, and we gave that sum's delta function a Gaussian's standard deviation of 0.41 meV, which is four spacings of the lower half of the modes. The modes have Bose–Einstein statistics, and the structure is frozen at every temperature. Anharmonicity, the long free paths of sound waves, any electrons' heat and a film's interfaces are left out.", "known_error": "It usually reads low, and it failed its check on changes. For about 35 chalcogenide glasses and films at room temperature, it gave a median of about 0.75 of the measured value, and 0.6 to 1.15 for eight in ten. Most bulk selenides read about 0.7, as did Ge₂Sb₂Te₅, the best-measured film, while one laboratory's films and two Te-rich glasses mostly read high. It followed the changes among bulk Ge–Ga–Se glasses, but among like tellurides it did worse than assuming none. Other temperatures are unchecked, and many such glasses soften or crystallise below 600 K.", "at_300_k_w_per_m_k": 0.204, "along_x_y_and_z_at_300_k_w_per_m_k": [0.223, 0.219, 0.171], "by_temperature_w_per_m_k": {"100 K": 0.178, "150 K": 0.193, "200 K": 0.199, "250 K": 0.202, "300 K": 0.204, "400 K": 0.206, "500 K": 0.207, "600 K": 0.208}}, "dielectric_response": {"method": "Perturbation theory in r²SCAN+rVV10 by our DFT code, on one shifted k-point, with the ions' part from the harmonic modes at Γ. One soft mode can dominate that part in a cell.", "known_error": "These weren't checked against measurements, and defect levels in a quenched cell's gap can inflate them. In 99 chalcogenide cells the electronic constant was a median 6% above that of a method in VASP, and the static one 9%. In this cell, the program warned that the k-points may be too few for this response.", "electronic_dielectric_constant": 12.4, "static_dielectric_constant": 22.2, "mean_born_charges_e": {"Ge": 2.16, "Se": -2.08}}, "run_times": ["r²SCAN+rVV10 relaxation, perturbation theory with a field and Allen–Feldman sums in our DFT code (100 atoms): 855 s on 16 vCPUs (AMD EPYC)."]}